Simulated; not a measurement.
{"formula": "TiSnTe6", "space_group": "C2/m", "property": "band gap under pressure", "method": {"name": "r²SCAN+rVV10, from cells of slightly less and more volume with the shape and atoms relaxed, at 0 K", "program": "dft", "known_error": "In our tests of r²SCAN on nine mostly stiff crystals without moments, the gap's dE/d ln V was on average 1.0 eV from the measured one and its dE/dP 7 meV per GPa, though a soft crystal's error per GPa can be many times that."}, "notes": ["Its molecules, chains or layers are only weakly bound to one another, so the modulus, and any slope per GPa, is rough.", "The slopes leave out spin–orbit coupling, which can change them."], "caution": "The crystal's structure or ground state is in some doubt; see the notes after the results.", "structure": {"cell": {"a": 14.401, "b": 3.962, "c": 18.115, "beta": 105.63}, "sites": [["Ti", "4i", 0.2387, 0, 0.2513], ["Sn", "4i", 0.217, 0, 0.4012], ["Te", "4i", 0.0914, 0, 0.1118], ["Te", "4i", 0.1256, 0, 0.6645], ["Te", "4i", 0.1827, 0, 0.8264], ["Te", "4i", 0.3459, 0, 0.9827], ["Te", "4i", 0.3844, 0, 0.5361], ["Te", "4i", 0.4123, 0, 0.755]], "relaxed_in": "r²SCAN+rVV10", "starting_structure": "a calculated one from the Open Quantum Materials Database"}, "values": {"gap_slope_with_pressure_meV_per_GPa": -90.9, "gap_slope_with_log_volume_eV": 2.01, "least_direct_gap_slope_with_log_volume_eV": 1.25, "hydrostatic_bulk_modulus_GPa": 22.1}, "ground_state": {"method": "r²SCAN+rVV10", "program": "dft", "energy_above_hull_meV_per_atom": 9, "band_gap_eV": 0.46, "band_gap_with_spin_orbit_eV": 0.39, "magnetic_order": "none"}, "notes_on_the_results": {"notes": ["With 2% less and more volume (steps of 0.02 in ln V), and the shape and atoms relaxed, the pressure changes by +0.48 and −0.40 GPa, which is a bulk modulus of 22.1 GPa. Each 1% of volume changes a by 0.59%, b by 0.12% and c by 0.28%, and the angles too.", "The r²SCAN+rVV10 gap changes by −39 meV when squeezed and by +41 meV when stretched, so dE/d ln V is 2.01 eV and dE/dP is −90.9 meV per GPa.", "The least direct gap changes by −25 meV when squeezed and by +25 meV when stretched, so its dE/d ln V is 1.25 eV and its dE/dP is −56.8 meV per GPa.", "The remaining notes are on the crystal's structure and ground state.", "In r²SCAN+rVV10, a gap as narrow as this crystal's is often half the real one, or less."]}, "run_times": {"this_property": ["r²SCAN+rVV10 relaxation in a fixed cell, 9 runs (16 atoms, 90 k-points): from 25 s (4 steps) to 60 s (7 steps) on 16 vCPUs, summing to 6.2 min.", "r²SCAN+rVV10 single point with band energies, 3 runs (16 atoms, bands at 35 k-points): from 11 s (64 k-points) to 16 s (54 k-points) on 16 vCPUs (AMD EPYC), summing to 39 s.", "Together these used 1.8 vCPU-hours."]}}